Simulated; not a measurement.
{"series": "on amorphous SiO₂ with 4.1 OH per nm²: a precursor of Si binds at O–H and loses NMe₂ as HNMe₂", "what_changes": "the rest of the precursor", "about": "These values are gathered from the members' own records, and the series may have further members that aren't given here. A pair of members is compared in the methods that have both. The methods disagree on it if two put it in opposite orders, each by more than any stated margin, and it's otherwise too close to tell if one is within that margin. Signs are counted likewise. A percentage is null where the mean size is within the margin. Agreement between methods doesn't show that they're right.", "quantities": [{"quantity": "the adsorption energy, in eV", "methods_and_checks": ["Plane-wave PAW DFT on slabs in VASP 6.6.1, with no zero-point terms. A learned potential proposed the structures, r²SCAN+rVV10 converged them, and any other method is a single point on those. This sort of step missed our check against measurements. Against 4 measured apparent activation energies, of silanes with silica's OH and of water with Al–CH₃, with zero-point terms added, r²SCAN+rVV10 was off by 0.27 eV on average (31% of their mean size), and too low in 2. On the same structures the error was 0.26 eV (30%) in HSE06-D3(BJ), 0.28 eV (33%) in rev-vdW-DF2, 0.48 eV (56%) in RPBE. Of 5 differences over 0.3 eV between those cases, r²SCAN+rVV10 had the right sign in 3, and was off by 0.45 eV (55%) on average. One reference was measured in supercritical CO₂, and one is our slope through two measured rates. No barrier of a metal precursor, or on a nitride, was checked. As a rough test of energies, one molecule's ligand exchanges in r²SCAN+rVV10 released this share of a whole cycle's measured heat, which includes the film's condensation: 72% for Al₂O₃. These checks, and any counts of repeated searches, are from calculations in our DFT code, another code. On our DFT code's structures for 81 cases, VASP's barriers and energies differed from that code's by a mean 0.016 eV in r²SCAN+rVV10 (1.4% of their mean size), by 0.009 eV or less in HSE06-D3(BJ) and RPBE (under 1%), and by 0.031 eV in rev-vdW-DF2 (3%). In the 38 quickest of 64 cases that were repeated whole, r²SCAN+rVV10's values differed by a median 0.013 eV (1%). But three of those searches ended with another path or site, and had values up to fourfold, or 1.5 eV, apart. RPBE has no dispersion term, so can put a state that dispersion binds, as it does a large adsorbed molecule, far too high. The methods' agreement is therefore also counted without it. A value “on a cluster” is a hybrid's on the slab, corrected to the named method on a cluster that is cut from it, and so isn't independent of that hybrid's."], "members": [{"member": "Si(NMe₂)₄", "note": "Its own record lists a doubt. Its path starts with one bond already parted, for which no saddle was located. Its barrier is out of a deeper well, in which a bond has already changed. It lies at whichever site of one amorphous patch its own search chose, so a difference from another member can be that of their sites.", "r²SCAN+rVV10": -1.15, "HSE06-D3(BJ)": -1.22, "rev-vdW-DF2": -1.1, "RPBE": 0.4, "ωB97M-V on a cluster": -1.22}, {"member": "SiH₂(NMe₂)₂", "note": "Its own record lists a doubt. Its path starts with one bond already parted, for which no saddle was located. It lies at whichever site of one amorphous patch its own search chose, so a difference from another member can be that of their sites.", "r²SCAN+rVV10": -1.14, "CCSD(T) on a cluster": -1.18, "HSE06-D3(BJ)": -1.14, "rev-vdW-DF2": -1.12, "RPBE": -0.13, "ωB97M-V on a cluster": -1.17}, {"member": "SiMe(NMe₂)₃", "note": "It lies at whichever site of one amorphous patch its own search chose, so a difference from another member can be that of their sites.", "r²SCAN+rVV10": -1.37, "HSE06-D3(BJ)": -1.35, "rev-vdW-DF2": -1.29, "RPBE": 0.11, "ωB97M-V on a cluster": -1.38}], "agreement": {"margin": 0.03, "all methods but RPBE and ωB97M-V on a cluster and CCSD(T) on a cluster": {"on_each_member's_sign": {"agree": 3, "disagree": 0}, "on_each_pair's_order": {"agree": 2, "disagree": 0, "too_close_to_tell": 1}}, "all methods": {"on_each_member's_sign": {"agree": 1, "disagree": 2}, "on_each_pair's_order": {"agree": 1, "disagree": 2}}, "HSE06-D3(BJ) against r²SCAN+rVV10": {"on_each_member's_sign": {"agree": 3, "disagree": 0}, "on_each_pair's_order": {"agree": 2, "disagree": 0, "too_close_to_tell": 1}, "mean_difference": -0.0167, "mean_absolute_difference_as_percent_of_the_mean_size": 2.5, "mean_absolute_difference_in_changes_between_members_as_percent_of_their_mean_size": 39.1}, "rev-vdW-DF2 against r²SCAN+rVV10": {"on_each_member's_sign": {"agree": 3, "disagree": 0}, "on_each_pair's_order": {"agree": 2, "disagree": 0, "too_close_to_tell": 1}, "mean_difference": 0.05, "mean_absolute_difference_as_percent_of_the_mean_size": 4.1, "mean_absolute_difference_in_changes_between_members_as_percent_of_their_mean_size": 26.1}, "RPBE against r²SCAN+rVV10": {"on_each_member's_sign": {"agree": 1, "disagree": 2}, "on_each_pair's_order": {"agree": 1, "disagree": 1, "too_close_to_tell": 1}, "mean_difference": 1.35, "mean_absolute_difference_as_percent_of_the_mean_size": 110.4, "mean_absolute_difference_in_changes_between_members_as_percent_of_their_mean_size": 234.8}, "ωB97M-V on a cluster against r²SCAN+rVV10": {"on_each_member's_sign": {"agree": 3, "disagree": 0}, "on_each_pair's_order": {"agree": 2, "disagree": 0, "too_close_to_tell": 1}, "mean_difference": -0.0367, "mean_absolute_difference_as_percent_of_the_mean_size": 3.0, "mean_absolute_difference_in_changes_between_members_as_percent_of_their_mean_size": 26.1}}}, {"quantity": "the reaction energy, in eV", "methods_and_checks": ["Plane-wave PAW DFT on slabs in VASP 6.6.1, with no zero-point terms. A learned potential proposed the structures, r²SCAN+rVV10 converged them, and any other method is a single point on those. This sort of step missed our check against measurements. Against 4 measured apparent activation energies, of silanes with silica's OH and of water with Al–CH₃, with zero-point terms added, r²SCAN+rVV10 was off by 0.27 eV on average (31% of their mean size), and too low in 2. On the same structures the error was 0.26 eV (30%) in HSE06-D3(BJ), 0.28 eV (33%) in rev-vdW-DF2, 0.48 eV (56%) in RPBE. Of 5 differences over 0.3 eV between those cases, r²SCAN+rVV10 had the right sign in 3, and was off by 0.45 eV (55%) on average. One reference was measured in supercritical CO₂, and one is our slope through two measured rates. No barrier of a metal precursor, or on a nitride, was checked. As a rough test of energies, one molecule's ligand exchanges in r²SCAN+rVV10 released this share of a whole cycle's measured heat, which includes the film's condensation: 72% for Al₂O₃. These checks, and any counts of repeated searches, are from calculations in our DFT code, another code. On our DFT code's structures for 81 cases, VASP's barriers and energies differed from that code's by a mean 0.016 eV in r²SCAN+rVV10 (1.4% of their mean size), by 0.009 eV or less in HSE06-D3(BJ) and RPBE (under 1%), and by 0.031 eV in rev-vdW-DF2 (3%). In the 38 quickest of 64 cases that were repeated whole, r²SCAN+rVV10's values differed by a median 0.013 eV (1%). But three of those searches ended with another path or site, and had values up to fourfold, or 1.5 eV, apart. RPBE has no dispersion term, so can put a state that dispersion binds, as it does a large adsorbed molecule, far too high. The methods' agreement is therefore also counted without it. A value “on a cluster” is a hybrid's on the slab, corrected to the named method on a cluster that is cut from it, and so isn't independent of that hybrid's."], "members": [{"member": "Si(NMe₂)₄", "note": "Its own record lists a doubt. Its barrier is out of a deeper well, in which a bond has already changed. It lies at whichever site of one amorphous patch its own search chose, so a difference from another member can be that of their sites.", "r²SCAN+rVV10": -1.61, "HSE06-D3(BJ)": -1.62, "rev-vdW-DF2": -1.5, "RPBE": -0.78}, {"member": "SiH₂(NMe₂)₂", "note": "Its own record lists a doubt. It lies at whichever site of one amorphous patch its own search chose, so a difference from another member can be that of their sites.", "r²SCAN+rVV10": -1.19, "HSE06-D3(BJ)": -1.2, "rev-vdW-DF2": -1.15, "RPBE": -0.7}, {"member": "SiMe(NMe₂)₃", "note": "It lies at whichever site of one amorphous patch its own search chose, so a difference from another member can be that of their sites.", "r²SCAN+rVV10": -1.49, "HSE06-D3(BJ)": -1.51, "rev-vdW-DF2": -1.41, "RPBE": -0.82, "ωB97M-V on a cluster": -1.53}], "agreement": {"margin": 0.03, "all methods but RPBE and ωB97M-V on a cluster": {"on_each_member's_sign": {"agree": 3, "disagree": 0}, "on_each_pair's_order": {"agree": 3, "disagree": 0}}, "all methods": {"on_each_member's_sign": {"agree": 3, "disagree": 0}, "on_each_pair's_order": {"agree": 2, "disagree": 1}}, "HSE06-D3(BJ) against r²SCAN+rVV10": {"on_each_member's_sign": {"agree": 3, "disagree": 0}, "on_each_pair's_order": {"agree": 3, "disagree": 0}, "mean_difference": -0.0133, "mean_absolute_difference_as_percent_of_the_mean_size": 0.9, "mean_absolute_difference_in_changes_between_members_as_percent_of_their_mean_size": 2.4}, "rev-vdW-DF2 against r²SCAN+rVV10": {"on_each_member's_sign": {"agree": 3, "disagree": 0}, "on_each_pair's_order": {"agree": 3, "disagree": 0}, "mean_difference": 0.0767, "mean_absolute_difference_as_percent_of_the_mean_size": 5.4, "mean_absolute_difference_in_changes_between_members_as_percent_of_their_mean_size": 16.7}, "RPBE against r²SCAN+rVV10": {"on_each_member's_sign": {"agree": 3, "disagree": 0}, "on_each_pair's_order": {"agree": 2, "disagree": 1}, "mean_difference": 0.663, "mean_absolute_difference_as_percent_of_the_mean_size": 46.4, "mean_absolute_difference_in_changes_between_members_as_percent_of_their_mean_size": 81.0}}}]}